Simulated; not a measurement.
{"formula": "BaAu4Al8Ge", "space_group": "P4mm", "property": "relaxed structure and formation energy", "method": {"name": "r²SCAN", "program": "our DFT code", "known_error": "On alloys and other crystals with few anions or none in our tests, it missed measured formation enthalpies by 0.05 eV per atom and volumes by 1.5% on average. Its competing phases and elements may have used any of our builds. Put on one zero, their energies agreed within 0.13 meV per atom in nine of ten, but about one magnetic run in fifty ended in another state."}, "notes": ["A learned potential took the relaxation's first steps, and DFT finished it. No distortion of lower symmetry was looked for, except any that an order of spins or orbitals brings, so the crystal may be unstable against one.", "The values with spin–orbit coupling rest on a further run, with no atom moved. All the others leave it out. In our tests on six compounds, our DFT code and VASP differed by 0.01 eV per atom on average in the coupling's effect on the formation energy.", "The hull is built from a list of measured and predicted phases of these elements, in the same method. Most of those were relaxed by a learned potential and then loosely by DFT, which in a few left the potential's cell as it was.", "In our tests the cohesive energies of 22 transition metals missed by 0.4 eV per atom on average, and a compound carries its elements' errors in proportion.", "The states at the Fermi level are averaged over about 0.1 eV.", "A label such as Au1 counts that element's sites, in the structure's order.", "The formation energy is relative to bcc Ba, fcc Au, fcc Al and diamond Ge.", "Our list of phases has no other structure of this formula, so none was compared."], "structure": {"cell": {"a": 4.334, "c": 14.567}, "sites": [["Ba", "1a", 0, 0, 0], ["Au", "1a", 0, 0, 0.2915], ["Au", "1a", 0, 0, 0.6964], ["Au", "1b", 0.5, 0.5, 0.4948], ["Au", "1b", 0.5, 0.5, 0.894], ["Al", "2c", 0.5, 0, 0.196], ["Al", "2c", 0.5, 0, 0.3941], ["Al", "2c", 0.5, 0, 0.5967], ["Al", "2c", 0.5, 0, 0.796], ["Ge", "1b", 0.5, 0.5, 0.0884]], "relaxed_in": "r²SCAN", "before_relaxation": {"source": "a calculated one, made by putting other elements into a structure from the Materials Project or the Crystallography Open Database and relaxing it with the learned potential PET-OMat", "space_group": "P4mm", "cell": {"a": 4.366, "c": 14.629}, "sites": [["Ba", "1a", 0, 0, 0], ["Au", "1a", 0, 0, 0.2916], ["Au", "1a", 0, 0, 0.6946], ["Au", "1b", 0.5, 0.5, 0.4941], ["Au", "1b", 0.5, 0.5, 0.8935], ["Al", "2c", 0.5, 0, 0.1947], ["Al", "2c", 0.5, 0, 0.3942], ["Al", "2c", 0.5, 0, 0.5948], ["Al", "2c", 0.5, 0, 0.7957], ["Ge", "1b", 0.5, 0.5, 0.0867]]}}, "values": {"formation_energy_eV_per_atom": -0.528, "energy_above_hull_meV_per_atom": 0, "cohesive_energy_eV_per_atom": 3.98, "band_gap_eV": 0.0, "states_at_fermi_level_per_eV_per_atom": 0.27, "unenhanced_sommerfeld_coefficient_mJ_per_K2_per_mol_of_atoms": 0.63, "density_g_per_cm3": 7.36, "volume_Å3_per_atom": 19.55, "magnetic_order": "none", "formation_energy_with_spin_orbit_eV_per_atom": -0.563, "band_gap_with_spin_orbit_eV": 0.0, "states_at_fermi_level_with_spin_orbit_per_eV_per_atom": 0.27, "dimensions_of_bonding": 3, "is_polar": true, "nearest_neighbours_Å": {"Au–Al": 2.58, "Al–Ge": 2.67, "Ba–Ge": 3.32}, "neighbours": {"Ba": "4 Ge at 3.32 Å, 4 Au at 3.43 Å and 8 Al (4 at 3.58 and 4 at 3.68 Å)", "Au1, Au2 and Au3": "8 Al at 2.58 to 2.63 Å [cube]", "Au4": "4 Al at 2.59 Å, 1 Ge at 2.83 Å and 4 Ba at 3.43 Å", "Al1": "2 Au at 2.58 Å, 2 Ge at 2.67 Å, 5 Al (1 at 2.88 and 4 at 3.06 Å) and 2 Ba at 3.58 Å", "Al2 and Al3": "4 Au at 2.61 to 2.63 Å and 6 Al at 2.88 to 3.06 Å", "Al4": "4 Au (2 at 2.59 and 2 at 2.61 Å), 5 Al (1 at 2.90 and 4 at 3.06 Å) and 2 Ba at 3.68 Å", "Ge": "4 Al at 2.67 Å, 1 Au at 2.83 Å and 4 Ba at 3.32 Å"}, "lowest_mixture_of_other_formulas": [{"formula": "AuAl2", "space_group": "Fm-3m", "share_of_atoms": 0.643, "formation_energy_eV_per_atom": -0.483, "structure_is_from": "the Materials Project"}, {"formula": "BaAuAl2Ge", "space_group": "I4mm", "share_of_atoms": 0.357, "formation_energy_eV_per_atom": -0.609, "structure_is_from": "OQMD"}], "energy_above_that_mixture_meV_per_atom": 0}, "notes_on_the_results": {"notes": ["No moments survive from a start with parallel spins."]}, "run_times": {"relaxation_and_ground_state": ["The learned potential PET-MAD, first guess at the structure, which DFT may not use (14 atoms): 17 s on 4 vCPUs (Intel Xeon).", "Our DFT code, r²SCAN single point, 4 runs (14 atoms): from 15 s (128 k-points, light settings) to 35 s (324 k-points) on 4 vCPUs (AMD EPYC), summing to 95 s.", "Our DFT code, r²SCAN relaxation, 2 runs (14 atoms, 5 steps): 11 s (144 k-points) and 17 s (324 k-points) on 16 vCPUs (AMD EPYC).", "Our DFT code, r²SCAN single point with band energies (14 atoms, 243 k-points, bands at 102 k-points): 19 s on 16 vCPUs (AMD EPYC).", "Our DFT code, r²SCAN single point with density of states (14 atoms, 98 k-points, 784-point k-mesh for the density of states): 18 s on 16 vCPUs (AMD EPYC).", "Our DFT code, r²SCAN+SOC single point with density of states (14 atoms, 98 k-points, 784-point k-mesh for the density of states): 46 s on 16 vCPUs (AMD EPYC).", "Together these used 37 vCPU-minutes."]}}